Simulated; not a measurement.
{"formula": "Eu2SeBr2", "space_group": "P-3m1", "property": "magnetic ground state among collinear orders", "method": {"name": "r²SCAN+rVV10", "program": "dft", "known_error": "On compounds whose moments are Eu's in our tests, it told rightly whether a magnet has a net moment or is an antiferromagnet in 40 of 65, gave a net moment to 25 of the 51 antiferromagnets, and gave moments to all 6 that have no magnetic order. Its competing phases and elements may have used any of our builds. Put on one zero, their energies agreed within 0.13 meV per atom in nine of ten, but about one magnetic run in fifty ended in another state."}, "notes": ["The moments are spins alone, and a site's is that within a sphere whose radius is about 0.4 of its atom's shortest bond.", "r²SCAN can make the volume of a compound of divalent Eu 5% too small.", "r²SCAN puts europium's filled 4f states too high, so the real gap may be much wider than r²SCAN's."], "caution": "Some of these results are doubtful; see the notes after them.", "structure": {"cell": {"a": 4.375, "c": 9.696}, "sites": [["Eu", "2d", "1/3", "2/3", 0.1802], ["Se", "1a", 0, 0, 0], ["Br", "2d", "1/3", "2/3", 0.6536]], "relaxed_in": "r²SCAN+rVV10", "starting_structure": "a calculated one, made by putting other elements into a structure from the Materials Project or the Crystallography Open Database and relaxing it with the learned potential PET-OMat"}, "values": {"magnetic_order": "ferromagnetic", "kind_of_order_is_decided_in_this_method": false, "net_moment_μB_per_formula_unit": 14.0, "magnetisation_T": 1.02, "site_moments_μB": {"Eu": 6.86, "Se": -0.06}, "list_of_orders": [{"order": "parallel spins", "energy_meV_per_magnetic_atom": 0}, {"order": "spins opposed in none of the Eu–Eu pairs at 4.31 Å, none at 6.14 Å and all at 6.70 Å", "energy_meV_per_magnetic_atom": 0.2}, {"order": "spins opposed in 1/6 of the Eu–Eu pairs at 4.31 Å, half at 6.14 Å and 1/3 at 6.70 Å", "energy_meV_per_magnetic_atom": 5.8}, {"order": "spins opposed in all of the Eu–Eu pairs at 4.31 Å, all at 6.14 Å and none at 6.70 Å", "energy_meV_per_magnetic_atom": 7.5}]}, "ground_state": {"method": "r²SCAN+rVV10", "program": "dft", "energy_above_hull_meV_per_atom": 44}, "notes_on_the_results": {"notes": ["By their coarse meshes of k-points, the list's energies can be several meV off.", "The crystal's relaxation moved far from the starting structure.", "The magnetic order is undecided, since the lowest states are too close to rank with confidence. One of them has opposed spins and no net moment, and the values are for another. The pairs that Se bridges at over 140° are Eu–Se–Eu at 6.14 Å (180°).", "This is the lowest state found from 14 collinear starts. The list's distances and energies, per Eu, are from rougher runs with fewer k-points, on the structure relaxed from parallel spins. With the full k-points, and relaxed only where that promised a gain, the best other state lies 0.3 meV per Eu higher. The gap depends on the order: in r²SCAN+rVV10 and on the same k-points, another state, with opposed spins and no net moment, has a gap that is 0.07 eV wider. The list leaves out further states, from +7.6 up."]}}